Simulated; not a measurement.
{"formula": "Li4Ce3Ge4", "space_group": "Immm", "property": "altermagnetism and spin splitting", "method": {"name": "r²SCAN", "program": "dft", "known_error": "Its classing of a given order agreed with a second analysis for all 137 antiferromagnets in our tests, so it is as sure as the calculated order and structure."}, "notes": ["The remaining notes are on the crystal's structure and ground state.", "r²SCAN leaves the 4f electron of trivalent Ce at the Fermi level, which can make an insulator a metal. A partly filled 4f shell has several states in r²SCAN, and a calculation can end in one that is up to 0.1 eV per atom above the lowest.", "r²SCAN can give a metal moments that are too large, or that the real one lacks, and can choose the wrong order."], "caution": "The crystal's structure or ground state is in some doubt; see the notes after the results.", "structure": {"cell": {"a": 4.458, "b": 6.872, "c": 14.715}, "sites": [["Li", "8l", 0, 0.3102, 0.3291], ["Ce", "2a", 0, 0, 0], ["Ce", "4j", 0.5, 0, 0.3672], ["Ge", "4h", 0, 0.1831, 0.5], ["Ge", "4i", 0, 0, 0.213]], "relaxed_in": "r²SCAN", "starting_structure": "a measured one from the Crystallography Open Database"}, "values": {"is_altermagnet": false, "largest_spin_moment_within_a_sphere_μB": 0.92}, "ground_state": {"method": "r²SCAN", "program": "dft", "energy_above_hull_meV_per_atom": 0, "magnetic_order": "antiferromagnetic", "kind_of_order_is_decided_in_this_method": false}, "notes_on_the_results": {"notes": ["In the calculated order, spins are opposed in all of the Ce2–Ce2 pairs at 3.91 Å and in half of the Ce1–Ce2 pairs at 3.95 Å. An element's sites are numbered as they come in the structure. The real crystal's pattern can be another.", "It isn't an altermagnet, since a translation takes one spin's atoms to the other's, which makes the two spins' bands the same at every k-point. None of the orders that were searched is one.", "The remaining notes are on the crystal's structure and ground state.", "The magnetic order is undecided, since the lowest states are too close to rank with confidence.", "The magnetic order is in doubt, since the runs that ranked the orders may have filled the orbitals differently.", "In its magnetic order, a distortion shifts atoms by up to 0.02 Å, which is averaged out in the structure that is given."]}}